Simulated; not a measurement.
{"series": "Ni(Me-amd)2* → Ni(CH3NC(CH3)NCH2)(Me-amd)* + H* (Me-amd is N,N'-dimethylacetamidinate, C4H9N2) on NiSi(111)", "what_changes": "the layer that covers the face", "about": "These values are gathered from the members' own records, and the series may have further members that aren't given here. A pair of members is compared in the methods that have both. The methods disagree on it if two put it in opposite orders, each by more than any stated margin, and it's otherwise too close to tell if one is within that margin. Signs are counted likewise. A percentage is null where the mean size is within the margin. Agreement between methods doesn't show that they're right.", "quantities": [{"quantity": "the top above the free molecule, in eV", "methods_and_checks": ["Plane-wave PAW DFT. rev-vdW-DF2 made the structures and vibrations, from starts that learned potentials proposed, and r²SCAN+rVV10, optB88-vdW and RPBE are single points on those structures. optB88-vdW is close kin to rev-vdW-DF2, so their agreement shows little. RPBE has no dispersion, so it binds large fragments too weakly, to the slab and to each other. A star marks what is adsorbed. Energies are electronic, with no zero-point energy unless they say so. PET-MAD ran with D3 dispersion. A covered cell keeps its whole layer, and no barrier to getting through that is counted. Against 15 barriers of small molecules on Ru, Rh, Ir and NiAl, derived from measurements (three are those of functionals that match molecular beams, one of them RPBE), the mean absolute error was 0.41 eV (46% of the mean size) in rev-vdW-DF2, 0.50 (55%) in r²SCAN+rVV10, 0.35 (39%) in optB88-vdW and 0.16 (18%) in RPBE. On average rev-vdW-DF2 put the 7 from the gas 0.56 eV (77%) too low, the 5 splittings on the surface 0.29 eV (31%) too low and the 3 recombinations 0.28 eV (22%) too high. In rev-vdW-DF2, 29 differences between them of over 0.2 eV (0.87 on average) were 58% off, and 86% had the right sign. So rev-vdW-DF2 missed our pass mark (0.2 eV and 25%, with differences under 50% off and 85% right in sign). RPBE met it. Trends between faces are barely tested. No measured case had a halogen, a precursor or a large ligand, or was on Mo or a silicide. That check is of clean faces. Among spectators only two values were checked, water's binding among O on Ru and CO's barrier to burning among O on Rh (with 0.44 of a layer, against the measured 0.5), and the mean absolute error was 0.18 eV (20% of the mean size) in rev-vdW-DF2, 0.33 (37%) in r²SCAN+rVV10, 0.18 (21%) in optB88-vdW and 0.27 (30%) in RPBE. These are too few for a pass."], "members": [{"member": "none", "rev-vdW-DF2": -3.47, "r²SCAN+rVV10": -3.86, "optB88-vdW": -3.54, "RPBE": -0.96}, {"member": "Me-amd*, 2 in the cell, or 1.3 a nm² (Me-amd is N,N'-dimethylacetamidinate, C4H9N2)", "rev-vdW-DF2": -3.29, "r²SCAN+rVV10": -3.7, "optB88-vdW": -3.37, "RPBE": -0.16}, {"member": "H*, 4 in the cell, or 2.6 a nm²", "note": "Its own record lists doubts.", "rev-vdW-DF2": -3.48, "r²SCAN+rVV10": -3.97, "optB88-vdW": -3.45, "RPBE": -0.79}, {"member": "N(CH3)2*, 4 in the cell, or 2.6 a nm²", "note": "On the lowest proposed path DFT couldn't converge this step's saddle, so the barrier is only an estimate, which may be too high or too low. Its own record lists doubts. ", "r²SCAN+rVV10": -2.11, "optB88-vdW": -1.89, "RPBE": 2.28}, {"member": "Si*, 4 in the cell, or 2.6 a nm²", "rev-vdW-DF2": -2.72, "r²SCAN+rVV10": -2.81, "optB88-vdW": -2.82, "RPBE": -0.48}, {"member": "CH3*, 6 in the cell, or 3.9 a nm²", "note": "Its own record lists doubts. ", "rev-vdW-DF2": -2.25, "r²SCAN+rVV10": -2.67, "optB88-vdW": -2.3, "RPBE": 1.04}, {"member": "I*, 6 in the cell, or 3.9 a nm²", "note": "Its own record lists doubts. ", "rev-vdW-DF2": -2.35, "r²SCAN+rVV10": -2.73, "optB88-vdW": -2.39, "RPBE": 1.07}, {"member": "Cl*, 8 in the cell, or 5.2 a nm²", "note": "Its own record lists doubts. ", "rev-vdW-DF2": -2.79, "r²SCAN+rVV10": -3.24, "optB88-vdW": -2.86, "RPBE": 0.6}, {"member": "Ni*, 12 in the cell, or 7.8 a nm²", "note": "Its own record lists doubts.", "rev-vdW-DF2": -4.01, "r²SCAN+rVV10": -4.35, "optB88-vdW": -4.01, "RPBE": -1.1}]}]}